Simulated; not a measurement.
{"formula": "TiTe3O8", "space_group": "Ia-3", "property": "band gap under pressure", "method": {"name": "r²SCAN, from cells of slightly less and more volume with the shape and atoms relaxed, at 0 K", "program": "dft", "known_error": "In our tests of r²SCAN on nine mostly stiff crystals without moments, the gap's dE/d ln V was on average 1.0 eV from the measured one and its dE/dP 7 meV per GPa, though a soft crystal's error per GPa can be many times that."}, "notes": ["The slopes leave out spin–orbit coupling, which can change them.", "The remaining notes are on the crystal's structure and ground state.", "In a wide-gap oxide of Ti, V, Nb, Ta, Mo or W, the gap in r²SCAN is typically 0 to 15% below the measured edge of absorption, by our tests."], "caution": "Some of these results are doubtful; see the notes after them.", "values": {"gap_slope_with_pressure_meV_per_GPa": -7.7, "gap_slope_with_log_volume_eV": 0.3, "least_direct_gap_slope_with_log_volume_eV": 0.36, "hydrostatic_bulk_modulus_GPa": 38.9}, "structure": {"cell": {"a": 11.061}, "sites": [["Ti", "8a", 0, 0, 0], ["Te", "24d", 0.2071, 0, 0.25], ["O", "16c", 0.1721, 0.1721, 0.1721], ["O", "48e", 0.061, 0.1334, 0.599]], "relaxed_in": "r²SCAN", "starting_structure": "a measured one from the Crystallography Open Database"}, "ground_state": {"method": "r²SCAN", "program": "dft", "energy_above_hull_meV_per_atom": 0, "band_gap_eV": 3.16, "band_gap_with_spin_orbit_eV": 3.11, "magnetic_order": "none"}, "notes_on_the_results": {"notes": ["With 2% less and more volume (steps of 0.02 in ln V), and the shape and atoms relaxed, the pressure changes by +0.83 and −0.73 GPa, which is a bulk modulus of 38.9 GPa.", "The r²SCAN gap changes by −7 meV when squeezed and by +4 meV when stretched, so dE/d ln V is 0.30 eV and dE/dP is −7.7 meV per GPa.", "The least direct gap changes by −8 meV when squeezed and by +6 meV when stretched, so its dE/d ln V is 0.36 eV and its dE/dP is −9.2 meV per GPa.", "A slope of under 1 eV in the volume is within the method's error, so even its sign is unsure."]}, "run_times": {"this_property": ["r²SCAN relaxation in a fixed cell, 3 runs (48 atoms, 4×4×4 k-mesh): from 15 s (2 steps) to 53 s (5 steps) on 16 vCPUs (AMD EPYC), summing to 1.9 min.", "r²SCAN single point with band energies, 3 runs (48 atoms, 3×3×3 k-mesh, bands at 19 k-points): 17 s each on 16 vCPUs (AMD EPYC), summing to 51 s.", "Together these used 44 vCPU-minutes."]}}